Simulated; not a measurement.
{"formula": "C6H4Cl2N2Ni", "space_group": "Pnma", "property": "magnetic ordering temperature, exchange couplings and magnons", "method": {"name": "r²SCAN+rVV10 fit to collinear orders' energies, with a classical Monte Carlo", "program": "The DFT code and UppASD 6.0.2", "known_error": "On insulators in our tests, it came within a quarter of the measured ordering temperature for 8 of 17, and was mostly too high."}, "notes": ["These values belong to the calculated collinear order, which may well not be the real one, and another order would have others.", "The couplings are from the energies of collinear orders, with the relaxed crystal held. 15 runs were made, in cells of up to 180 atoms. The k-meshes have 18 to 40 points.", "The magnons are from linear spin-wave theory without anisotropy.", "The Curie–Weiss temperature is much rougher than an ordering temperature, and can have the wrong sign where couplings compete.", "A coupling's neighbours are the number of such pairs that an atom of its first site has, on average.", "With the same couplings, quantum spins S would have mean-field and Curie–Weiss temperatures (S + 1)/S times as large as these classical ones.", "For Cr, Mn, Fe and Ni, r²SCAN's couplings are about 1.2 to 2.2 times too strong (judging by Alaei et al., arXiv:2504.15764). Classical spins order too low, which partly hides that in the temperature.", "The remaining notes are on the crystal's structure and ground state.", "Another structure of this formula may hold other molecules, as an isomer does, and then isn't a form of the same compound.", "Without a U, the gap in r²SCAN+rVV10 of a compound with moments on an open d shell can be several times too narrow.", "r²SCAN+rVV10 can choose the wrong magnetic order, or give one to a crystal that really has none."], "caution": "Some of these results are doubtful; see the notes after them.", "values": {"neel_temperature_K": 13, "mean_field_temperature_K": 63, "curie_weiss_temperature_K": 61, "model_keeps_the_order": true, "magnon_bandwidth_meV": 30, "fastest_magnon_speed_km_per_s": 0.62, "slowest_magnon_speed_km_per_s": 0.26, "mean_spins_with_what_they_induce_μB": {"Ni": 2.0}, "chief_couplings": [{"pair": "Ni–Ni", "distance_Å": 3.51, "neighbours": 2, "spins": "parallel", "J_meV": 5.68}, {"pair": "Ni–Ni", "distance_Å": 3.59, "neighbours": 2, "spins": "parallel", "J_meV": 3.26}, {"pair": "Ni–Ni", "distance_Å": 6.13, "neighbours": 2, "spins": "parallel", "J_meV": 0.14}, {"pair": "Ni–Ni", "distance_Å": 7.02, "neighbours": 2, "spins": "parallel", "J_meV": -1.05}, {"pair": "Ni–Ni", "distance_Å": 9.35, "neighbours": 4, "spins": "opposed", "J_meV": -0.06}]}, "structure": {"cell": {"a": 15.461, "b": 3.511, "c": 14.072}, "sites": [["Ni", "4c", 0.0092, 0.25, 0.1108], ["C", "4c", 0.0753, 0.25, 0.3078], ["C", "4c", 0.1103, 0.25, 0.4772], ["C", "4c", 0.1371, 0.25, 0.3804], ["C", "4c", 0.183, 0.25, 0.1941], ["C", "4c", 0.225, 0.25, 0.3569], ["C", "4c", 0.2477, 0.25, 0.2618], ["N", "4c", 0.0899, 0.25, 0.5563], ["N", "4c", 0.0986, 0.25, 0.2165], ["H", "4c", 0.0067, 0.25, 0.3237], ["H", "4c", 0.1982, 0.25, 0.119], ["H", "4c", 0.2743, 0.25, 0.4117], ["H", "4c", 0.3147, 0.25, 0.24], ["Cl", "4c", 0.07, 0.25, 0.8188], ["Cl", "4c", 0.4127, 0.25, 0.5261]], "relaxed_in": "r²SCAN+rVV10", "starting_structure": "a measured one from the Crystallography Open Database"}, "ground_state": {"method": "r²SCAN+rVV10", "program": "dft", "energy_above_hull_meV_per_atom": 256, "magnetic_order": "antiferromagnetic", "kind_of_order_is_decided_in_this_method": false}, "notes_on_the_results": {"notes": ["They are fitted to E = −Σ J e·e over pairs of unit vectors, so a positive J favours parallel spins. There are 6 couplings, out to 9.4 Å, which take in those of longer bonds. Of the couplings, 1 is too small to tell from none, and taken as none. The fit misses the energies by 0.00 meV per spin, where those energies span 15 meV per spin.", "All of one atom's couplings add up to: Ni +16.3 meV. In such a sum each counts as positive where it favours this order. In the model, parallel spins lie 0.24 meV per spin above this order, with the structure held.", "In the model this order is stable against every small turn, so no spiral, canting or other order lies lower.", "In one direction its order has next to no stiffness, since its layers or chains are hardly coupled or since couplings cancel, and a lone layer or chain of such spins never quite orders. So the Monte Carlo's figure is only an estimate: the temperature at which the order spreads across the finite sample that was simulated, or across one of its layers. Whether and where the real crystal orders would depend on its anisotropy and on quantum fluctuations, which are left out.", "The remaining notes are on the crystal's structure and ground state.", "Another structure of this formula, in space group Amm2, lies 7 meV per atom below the crystal.", "The magnetic order is undecided, since the lowest states are too close to rank with confidence."]}, "run_times": {"this_property": ["r²SCAN+rVV10 single point, 12 runs (spin-polarised): from 34 s (60 atoms, 40 k-points) to 13 min (180 atoms, 18 k-points) on 16 vCPUs (Intel Xeon), summing to 54 min.", "r²SCAN+rVV10 single point, 3 runs (60 atoms, 40 k-points, spin-polarised): 1.7 to 3.5 min each on 4 vCPUs (Intel Xeon), summing to 8.6 min.", "UppASD, classical Heisenberg Monte Carlo temperature scan with the model's ground state and spin waves, 2 runs (4 spins and 24 couplings per cell, supercells of some thousands of spins): 22 to 85 s each on 16 vCPUs (AMD EPYC).", "Together these used 15 vCPU-hours."]}}